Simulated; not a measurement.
{"formula": "ZrCrSi", "space_group": "P4/nmm", "property": "orbital make-up of the electronic states", "method": {"name": "r²SCAN, with Löwdin's projections of the states", "program": "our DFT code", "known_error": "In our tests on 61 crystals, our DFT code and VASP agreed within 0.05 eV on a centre and 1 point on a share nine times in ten, but another choice of orbitals often changes a share by 10 to 60% of itself, and typically moves a centre by 0.1 eV, or by 0.3 for an early metal's d and 0.7 for a metal's p."}, "notes": ["Our DFT code projects the states on free atoms' orbitals, made orthogonal by Löwdin's method, and our own script averages over energy, so counts and shares are approximate.", "A shell's centre is the mean energy of the middle 80% of its filled states, over all its element's atoms, and its marks are the means around their 10% and 90% points. Its count includes its share of the bonds, so a formally empty shell has one too.", "Energies are from the Fermi level, and states are counted down to −17 eV. A shell may have gaps between its marks, so its centre is a mean and needn't be a level. Weight in a distant band can pull a mark far out, and the centre too.", "Densities of states are of both spins, and are converged to about 5%, except beside narrow peaks and in dips. Those at the Fermi level are averaged over about 0.1 eV, so beside a steep edge they take in its tail.", "The rest of the states lies in shells that aren't named, such as most elements' outer s, or in no orbital, as between the atoms. Most metals' empty p shells aren't projected on, so their neighbours' counts and shares take in part of that weight.", "The remaining notes are on the crystal's structure and ground state.", "r²SCAN can give a metal moments that are too large, or that the real one lacks, and can choose the wrong order.", "r²SCAN's large moments on Cr made several metals' volumes over 5% too large in our tests."], "structure": {"origin_choice": 2, "cell": {"a": 3.753, "c": 7.061}, "sites": [["Zr", "2c", 0.25, 0.25, 0.354], ["Cr", "2a", 0.75, 0.25, 0], ["Si", "2c", 0.25, 0.25, 0.7516]], "relaxed_in": "r²SCAN", "starting_structure": "a calculated one from the Alexandria database"}, "values": {"filled_shells": {"Zr 4d": {"electrons_per_atom": 3.1, "centre_eV": -2.05, "lower_mark_eV": -5.7, "upper_mark_eV": -0.6}, "Cr 3d": {"electrons_per_atom": 5.0, "centre_eV": -2.25, "lower_mark_eV": -4.2, "upper_mark_eV": -0.9}, "Si 3p": {"electrons_per_atom": 3.1, "centre_eV": -3.06, "lower_mark_eV": -4.9, "upper_mark_eV": -1.2}}, "states_at_the_fermi_level_per_eV_per_atom": 0.38, "mean_states_per_eV_per_atom_in_ranges_from_the_fermi_level": {"−1.5 to 0 eV": 0.74, "−0.3 to 0 eV": 0.38, "0 to 0.3 eV": 0.48, "0 to 1.5 eV": 0.67}, "shares_at_the_fermi_level_percent": {"Zr 4d": 41, "Cr 3d": 35, "Si 3p": 13, "the rest": 11}, "states_at_the_fermi_level_per_eV_per_atom_of_its_element": {"Zr 4d": 0.47, "Cr 3d": 0.4, "Si 3p": 0.14}}, "ground_state": {"method": "r²SCAN", "program": "our DFT code", "energy_above_hull_meV_per_atom": 0, "magnetic_order": "antiferromagnetic"}, "notes_on_the_results": {"notes": ["Within 1.5 eV of the Fermi level the density of states, per eV and atom and averaged over about 0.1 eV, is highest (1.37) at +1.40 eV. Within 1.5 eV of the Fermi level it is lowest (0.38) at −0.20 eV.", "The remaining notes are on the crystal's structure and ground state.", "The crystal's relaxation began in space group Pmmn with 6 atoms in the primitive cell, and ended within 0.03 Å of the higher symmetry of space group P4/nmm."]}, "run_times": {"this_property": ["Our DFT code, r²SCAN single point with density of states (12 atoms, 300 k-points, 1,620-point k-mesh for the density of states, spin-polarised): 28 s on 16 vCPUs (Intel Xeon)."]}}